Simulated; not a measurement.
{"formula": "K2Sc2UTe6", "space_group": "C2/m", "property": "altermagnetism and spin splitting", "method": {"name": "r²SCAN+rVV10", "program": "dft", "known_error": "Its classing of a given order agreed with a second analysis for all 137 antiferromagnets in our tests, so it is as sure as the calculated order and structure."}, "notes": ["These values belong to the calculated collinear order, which may well not be the real one, and another order would have others.", "In the calculated order, spins are opposed in half of the U–U pairs at 7.40 Å and in all at 7.42 Å. The real crystal's pattern can be another.", "The values leave out spin–orbit coupling.", "The remaining notes are on the crystal's structure and ground state.", "A partly filled 5f shell has several states in r²SCAN, and a calculation can end in one that is up to 0.1 eV per atom above the lowest, with another gap and another ranking of the magnetic orders.", "The moments on uranium are the spins alone, without the orbital moment, which opposes the spin and is usually as large or larger. The real moments on uranium, and their order, may be quite different, or they may vanish.", "Spin–orbit coupling, which is left out, splits the 5f bands of uranium, and may change the band gap markedly.", "With moments on an open 5f shell, the gap in r²SCAN+rVV10 was typically one to two thirds of HSE06's in our tests, both without spin–orbit coupling, which may narrow them.", "r²SCAN+rVV10 can choose the wrong magnetic order, or give one to a crystal that really has none."], "structure": {"cell": {"a": 7.424, "b": 12.812, "c": 8.564, "beta": 106.11}, "sites": [["K", "4g", 0, 0.1628, 0], ["Sc", "4h", 0, 0.3327, 0.5], ["U", "2c", 0, 0, 0.5], ["Te", "4i", 0.2823, 0, 0.2965], ["Te", "8j", 0.2404, 0.1707, 0.7043]], "relaxed_in": "r²SCAN+rVV10", "starting_structure": "a calculated one from the Alexandria database"}, "values": {"is_altermagnet": false, "largest_spin_moment_within_a_sphere_μB": 2.15}, "ground_state": {"method": "r²SCAN+rVV10", "program": "dft", "energy_above_hull_meV_per_atom": 27, "magnetic_order": "antiferromagnetic"}, "notes_on_the_results": {"notes": ["It isn't an altermagnet, since a translation takes one spin's atoms to the other's, which makes the two spins' bands the same at every k-point. None of the orders that were searched is one."]}}